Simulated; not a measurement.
{"formula": "CuZn(SeO3)2", "space_group": "P2_1/c", "property": "orbital make-up of the electronic states", "method": {"name": "r²SCAN+U (U = 3 eV on Cu), with Löwdin's projections of the states", "program": "our DFT code", "known_error": "In our tests on eleven compounds of Cr to Ni, VASP's U, which acts on other orbitals than our DFT code's, gave the d states 1 to 9 points more of the valence edge, in one made the lowest empty state another band's, and moved the d states' centre up by up to 0.4 eV and the anion's p down by up to 0.6 in the five where those were compared, while another choice of orbitals often changes a share by 10 to 60% of itself."}, "notes": ["Our DFT code projects the states on free atoms' orbitals, made orthogonal by Löwdin's method, and our own script averages over energy, so counts and shares are approximate.", "A shell's centre is the mean energy of the middle 80% of its filled states, over all its element's atoms, and its marks are the means around their 10% and 90% points. Its count includes its share of the bonds, so a formally empty shell has one too.", "What a shell has below the lowest energy that is counted, as in the 2s bands of N, O and F, is left out, so its count can be short.", "In our tests against measurement (in arXiv:1505.05245 and arXiv:2007.11150), r²SCAN put the d states of Zn and Cd 1.6 to 3.2 eV too high.", "Energies are from the valence-band top, and states are counted down to −12 eV, or −17 for Zn 3d. A shell may have gaps between its marks, so its centre is a mean and needn't be a level. Weight in a distant band can pull a mark far out, and the centre too.", "The U lowers the filled states of the shell that it acts on and raises the empty ones, so these figures depend on its size.", "The shares of the highest filled and the lowest empty state are means over any states that are degenerate with them. Those within 0.3 eV can differ, since a flatter band nearby can outweigh that state.", "The rest of the states lies in shells that aren't named, such as most elements' outer s, or in no orbital, as between the atoms. Most metals' empty p shells aren't projected on, so their neighbours' counts and shares take in part of that weight.", "These states are calculated without spin–orbit coupling, which would split Se 4p.", "The remaining notes are on the crystal's structure and ground state.", "In our tests on ten oxides and oxychlorides of divalent Cu, the gap in r²SCAN with a U missed measured ones by 0.4 eV on average, and was from 1.0 too narrow to 0.4 too wide.", "r²SCAN+U can choose the wrong magnetic order, or give one to a crystal that really has none."], "caution": "The crystal's structure or ground state is in some doubt; see the notes after the results.", "structure": {"cell": {"a": 5.221, "b": 5.94, "c": 9.007, "beta": 123.47}, "sites": [["Cu", "2a", 0, 0, 0], ["Zn", "2d", 0.5, 0, 0.5], ["Se", "4e", 0.2586, 0.0378, 0.7544], ["O", "4e", 0.0658, 0.5734, 0.7406], ["O", "4e", 0.1857, 0.1971, 0.5754], ["O", "4e", 0.4664, 0.7019, 0.5748]], "relaxed_in": "r²SCAN+U (U = 3 eV on Cu)", "starting_structure": "a calculated one from the Alexandria database"}, "values": {"filled_shells": {"Cu 3d": {"electrons_per_atom": 9.2, "centre_eV": -3.38, "lower_mark_eV": -5.4, "upper_mark_eV": -1.5}, "Zn 3d": {"electrons_per_atom": 9.9, "centre_eV": -4.74, "lower_mark_eV": -5.8, "upper_mark_eV": -3.1}, "Se 4p": {"electrons_per_atom": 2.1, "centre_eV": -4.91, "lower_mark_eV": -6.8, "upper_mark_eV": -1.1}, "O 2p": {"electrons_per_atom": 5.0, "centre_eV": -3.05, "lower_mark_eV": -6.8, "upper_mark_eV": -0.6}}, "shares_within_0.3_eV_of_the_valence_band_top_percent": {"O 2p": 67, "Se 4p": 10, "Cu 3d": 6, "Zn 3d": 4, "the rest": 12}, "shares_within_0.3_eV_of_the_conduction_band_bottom_percent": {"Cu 3d": 66, "O 2p": 23, "Se 4p": 4, "the rest": 7}, "shares_of_the_highest_filled_state_percent": {"O 2p": 68, "Se 4p": 8, "Cu 3d": 6, "Zn 3d": 6, "the rest": 11}, "shares_of_the_lowest_empty_state_percent": {"Cu 3d": 66, "O 2p": 17, "Se 4p": 6, "the rest": 10}, "other_spins_edge_below_the_valence_band_top_eV": 0.02, "other_spins_edge_above_the_conduction_band_bottom_eV": 2.55, "top_and_bottom_have_opposite_spins": false}, "ground_state": {"method": "r²SCAN+U", "program": "our DFT code", "energy_above_hull_meV_per_atom": 38, "magnetic_order": "ferromagnetic", "kind_of_order_is_decided_in_this_method": false}, "notes_on_the_results": {"notes": ["The remaining notes are on the crystal's structure and ground state.", "The magnetic order is undecided, since the lowest states are too close to rank with confidence.", "The gap depends on the order: in r²SCAN+U and on the same k-points, another state, with opposed spins and no net moment, has a gap that is 0.07 eV wider.", "The electrons with a U may settle in several states, and this is the lowest that a search found in this cell."]}, "run_times": {"this_property": ["Our DFT code, r²SCAN+U single point with density of states (20 atoms, 100 k-points, 880-point k-mesh for the density of states, spin-polarised): 91 s on 16 vCPUs (AMD EPYC)."]}}